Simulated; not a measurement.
{"formula": "CdGa4As4S", "space_group": "R3m", "property": "band gap under pressure", "method": {"name": "r²SCAN, from cells of slightly less and more volume with the shape and atoms relaxed, at 0 K", "program": "dft", "known_error": "In our tests of r²SCAN on nine mostly stiff crystals without moments, the gap's dE/d ln V was on average 1.0 eV from the measured one and its dE/dP 7 meV per GPa, though a soft crystal's error per GPa can be many times that."}, "values": {"gap_slope_with_pressure_meV_per_GPa": 98.4, "gap_slope_with_log_volume_eV": -6.85, "least_direct_gap_slope_with_log_volume_eV": -6.85, "hydrostatic_bulk_modulus_GPa": 69.6}, "structure": {"cell": {"a": 4.02, "c": 49.759}, "sites": [["Cd", "3a", 0, 0, 0], ["Ga", "3a", 0, 0, 0.1997], ["Ga", "3a", 0, 0, 0.4016], ["Ga", "3a", 0, 0, 0.5984], ["Ga", "3a", 0, 0, 0.8006], ["As", "3a", 0, 0, 0.0521], ["As", "3a", 0, 0, 0.2492], ["As", "3a", 0, 0, 0.4512], ["As", "3a", 0, 0, 0.8502], ["S", "3a", 0, 0, 0.6448]], "relaxed_in": "r²SCAN", "starting_structure": "a calculated one from the Materials Project"}, "ground_state": {"method": "r²SCAN", "program": "dft", "energy_above_hull_meV_per_atom": 7, "band_gap_eV": 0.87, "magnetic_order": "none"}, "notes_on_the_results": {"notes": ["With 2% less and more volume (steps of 0.02 in ln V), and the shape and atoms relaxed, the pressure changes by +1.46 and −1.33 GPa, which is a bulk modulus of 69.6 GPa. Each 1% of volume changes a by 0.35% and c by 0.31%.", "The r²SCAN gap changes by +137 meV when squeezed and by −137 meV when stretched, so dE/d ln V is −6.85 eV and dE/dP is 98.4 meV per GPa.", "The gap stays direct, so the least direct gap has nearly the same slope.", "The remaining notes are on the crystal's structure and ground state.", "At its size, the gap in r²SCAN is typically 20 to 40% too narrow, by our tests, and can be under half the real one."]}, "run_times": {"this_property": ["r²SCAN relaxation in a fixed cell, 5 runs (10 atoms, 196 k-points): from 20 s (3 steps) to 45 s (4 steps) on 16 vCPUs, summing to 2.7 min.", "r²SCAN single point with band energies, 3 runs (10 atoms, bands at 19 k-points): from 8 s (49 k-points) to 12 s (121 k-points) on 4 vCPUs (AMD EPYC), summing to 32 s.", "Together these used 45 vCPU-minutes."]}}